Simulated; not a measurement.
{"material": "amorphous Sn₈Te₈₅S₇", "nominal_atomic_percent": {"S": 7.0, "Sn": 8.0, "Te": 85.0}, "how_its_cells_were_made": "A learned potential (a NEP) cooled 6 melts of about 100 atoms (starting temperature 1200 K) at 0.7 to 2.1 K/ps, under 0.3 GPa, and another, PET-MAD, annealed them. VASP, in r²SCAN+rVV10 without spin, then relaxed each glass's atoms and volume at 0 K. The melts were cooled under a load, which was chosen to bring six trial glasses near their measured densities. So fast a quench leaves more disorder than a real glass has, and the composition may really crystallise or unmix.", "cell": "Number 1 of 6. One cell's values scatter about the glass's.", "atoms_in_the_cell": {"S": 7, "Sn": 8, "Te": 85}, "structure": {"method": "A learned potential's quench, last relaxed in r²SCAN+rVV10 by our DFT code.", "cubic_cell_side_angstrom": 15.195, "positions_angstrom": {"S": [[15.04, 5.44, 14.97], [13.57, 4.31, 2.78], [15.13, 13.21, 15.05], [1.0, 7.27, 2.63], [13.88, 5.25, 6.73], [2.26, 3.98, 2.26], [4.96, 10.56, 4.48]], "Sn": [[11.73, 4.75, 5.26], [13.74, 6.7, 1.61], [1.35, 5.26, 4.25], [0.04, 3.09, 1.09], [11.43, 3.38, 1.51], [2.29, 6.12, 0.57], [3.15, 8.94, 3.65], [13.86, 7.68, 6.22]], "Te": [[10.71, 1.43, 8.98], [11.85, 10.98, 6.69], [8.05, 8.95, 6.53], [7.47, 5.0, 5.82], [12.41, 5.32, 9.1], [8.87, 11.34, 7.59], [14.0, 14.72, 11.19], [9.22, 14.23, 14.95], [12.85, 13.87, 0.25], [9.19, 6.81, 2.38], [3.28, 14.46, 10.83], [12.74, 12.95, 8.49], [10.53, 5.14, 11.32], [8.43, 12.42, 3.29], [12.12, 1.6, 5.61], [9.95, 8.19, 11.3], [1.29, 8.76, 14.18], [15.07, 12.66, 5.59], [10.82, 10.94, 0.35], [14.19, 9.41, 0.43], [0.32, 2.1, 5.69], [2.36, 2.95, 13.25], [6.81, 11.47, 11.98], [10.0, 14.11, 10.02], [9.44, 15.01, 2.77], [3.2, 3.45, 7.66], [5.1, 14.31, 14.73], [4.28, 1.59, 11.72], [3.55, 12.73, 13.19], [12.83, 10.86, 12.25], [1.94, 11.25, 2.28], [5.54, 13.9, 3.36], [4.27, 2.47, 4.4], [6.39, 12.11, 8.99], [7.54, 7.82, 10.06], [6.17, 14.19, 6.01], [8.5, 1.72, 15.04], [14.6, 10.91, 3.24], [4.01, 9.76, 14.83], [1.18, 9.22, 6.1], [5.93, 1.62, 2.27], [3.23, 14.69, 7.16], [0.11, 11.69, 8.74], [5.69, 4.49, 1.71], [0.13, 11.8, 11.58], [2.57, 12.98, 4.9], [4.42, 5.04, 9.52], [12.1, 7.63, 4.04], [13.58, 8.15, 12.14], [8.73, 9.15, 15.17], [12.03, 8.54, 8.22], [2.85, 7.37, 7.36], [6.98, 9.4, 3.97], [2.45, 8.02, 10.93], [6.8, 11.14, 15.03], [11.08, 6.14, 0.14], [9.94, 4.99, 7.56], [12.64, 2.44, 14.25], [12.73, 4.96, 13.12], [0.28, 0.7, 3.32], [7.3, 5.18, 14.79], [6.69, 1.95, 5.75], [2.99, 10.6, 9.9], [0.44, 0.1, 7.63], [5.23, 5.59, 12.98], [9.52, 11.13, 11.62], [7.56, 15.03, 11.49], [13.06, 2.09, 10.43], [9.71, 0.22, 5.67], [9.11, 4.3, 3.61], [6.81, 1.59, 8.65], [10.89, 11.08, 3.11], [4.04, 6.41, 5.02], [8.46, 2.27, 12.3], [15.11, 7.8, 9.86], [2.98, 0.61, 0.74], [4.9, 7.93, 1.55], [0.81, 2.77, 9.31], [4.97, 9.88, 8.07], [12.61, 0.54, 2.91], [11.72, 14.16, 12.76], [1.08, 4.67, 11.41], [7.11, 4.22, 9.32], [5.87, 8.23, 12.29], [0.97, 0.11, 14.13]]}}, "density": {"method": "The volume that VASP's r²SCAN+rVV10 gave after the learned potential's quench.", "known_error": "It was about 4% under the measured density in 32 chalcogenide glasses and films.", "g_per_cm3": 5.69}, "thermal_conductivity": {"method": "Calculated by the harmonic theory of Allen and Feldman, in r²SCAN+rVV10 without spin, by our plane-wave PAW DFT code. That relaxed the cell's atoms again at its volume, to 0.003 eV/Å, and found its force constants by perturbation theory, at 300 eV and Γ. They were interpolated to 4×4×4 wavevectors. The long-ranged forces of the Born charges are left out in this cell, where the filled and empty levels at that k-point, which may be a defect's, lie within 0.5 eV, and the levels there are smeared by 0.05 eV. A mode's diffusivity sums its couplings to the others by the heat flux, and we gave that sum's delta function a Gaussian's standard deviation of 0.26 meV, which is four spacings of the lower half of the modes. The modes have Bose–Einstein statistics, and the structure is frozen at every temperature. Anharmonicity, the long free paths of sound waves, any electrons' heat and a film's interfaces are left out.", "known_error": "It usually reads low, and it failed its check on changes. For about 35 chalcogenide glasses and films at room temperature, it gave a median of about 0.75 of the measured value, and 0.6 to 1.15 for eight in ten. Most bulk selenides read about 0.7, as did Ge₂Sb₂Te₅, the best-measured film, while one laboratory's films and two Te-rich glasses mostly read high. It followed the changes among bulk Ge–Ga–Se glasses, but among like tellurides it did worse than assuming none. Other temperatures are unchecked, and many such glasses soften or crystallise below 600 K.", "cautions": ["Some of these results are doubtful; see the notes after them."], "at_300_k_w_per_m_k": 0.139, "along_x_y_and_z_at_300_k_w_per_m_k": [0.144, 0.132, 0.14], "by_temperature_w_per_m_k": {"100 K": 0.132, "150 K": 0.136, "200 K": 0.138, "250 K": 0.138, "300 K": 0.139, "400 K": 0.139, "500 K": 0.139, "600 K": 0.139}, "notes_on_the_results": {"cautions": ["In this cell, some interpolated modes away from Γ are imaginary, and are left out.", "It had an imaginary mode of 2.6 cm⁻¹ at Γ, and was pushed along that and relaxed again."]}}, "notes_on_the_results": {"remarks": ["2 of the 6 melts showed Bragg peaks at first, and ended amorphous only when cooled again, faster."]}, "run_times": ["r²SCAN+rVV10 relaxation, perturbation theory and Allen–Feldman sums in our DFT code (100 atoms): 6,522 s on 16 vCPUs (AMD EPYC)."]}